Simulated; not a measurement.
{"formula": "NaBi6O4(AsO4)4", "space_group": "P-1", "property": "electric field gradients and quadrupole couplings", "method": {"name": "r²SCAN", "program": "dft", "known_error": "In our tests on 74 crystals, none a known magnet or with a U, 83 quadrupole couplings lay typically 10% from the measured ones, but small ones can be far off, and in four salts with nearly degenerate d orbitals Fe's Mössbauer splittings were mostly 1.6 to 3 times too large."}, "notes": ["The gradients are for atoms at rest. Vzz is the tensor's principal value of largest size. A coupling is the size of eQVzz/h, for the isotope's tabulated quadrupole moment Q (Stone, IAEA, INDC(NDS)-0833, 2021, and for Bi arXiv:2503.19488). A site's number counts its element's sites in the structure's order. The gradients are calculated with harder PAW data than usual, which can change the gradients at elements other than Bi by about a tenth.", "Spin–orbit coupling is left out, which can move the gradients at and beside Bi. In our tests it moved some heavy elements' by next to nothing, and Bi's in Bi₂Se₃ by over half.", "The gradients are those of the magnetic state, whose order, uneven filling of the orbitals or slight distortion can give a site a gradient or an asymmetry that the structure's symmetry forbids. Where it makes a site's atoms differ, the largest is given. An NQR line leaves out the hyperfine field of that order, which would split it.", "The remaining notes are on the crystal's structure and ground state.", "Without a U, r²SCAN can turn an insulating oxide or halide with moments into a metal.", "r²SCAN can give a metal moments that are too large, or that the real one lacks, and can choose the wrong order."], "caution": "Some of these results are doubtful; see the notes after them.", "structure": {"cell": {"a": 6.965, "b": 7.744, "c": 9.499, "alpha": 106.08, "beta": 94.19, "gamma": 112.89}, "sites": [["Na", "1a", 0, 0, 0], ["Bi", "2i", 0.1914, 0.7088, 0.6725], ["Bi", "2i", 0.3468, 0.137, 0.5192], ["Bi", "2i", 0.4252, 0.784, 0.0666], ["As", "2i", 0.0484, 0.2631, 0.7662], ["As", "2i", 0.3364, 0.3873, 0.2539], ["O", "2i", 0.0638, 0.8143, 0.4186], ["O", "2i", 0.1048, 0.224, 0.2768], ["O", "2i", 0.1231, 0.8373, 0.1328], ["O", "2i", 0.1491, 0.5156, 0.8334], ["O", "2i", 0.2474, 0.1871, 0.76], ["O", "2i", 0.3459, 0.3124, 0.0717], ["O", "2i", 0.3457, 0.903, 0.8902], ["O", "2i", 0.3458, 0.6187, 0.3113], ["O", "2i", 0.4437, 0.9619, 0.6252], ["O", "2i", 0.4598, 0.6098, 0.6338]], "relaxed_in": "r²SCAN", "starting_structure": "a guess, made by putting other elements into another crystal's structure, and relaxing or resizing it with learned potentials"}, "values": {"sites": {"Na": {"Vzz_1e21_V_per_m2": -1.37, "asymmetry": 0.8, "isotope": "23Na", "quadrupole_coupling_size_MHz": 3.44, "highest_NQR_line_MHz": 1.89}, "Bi1": {"Vzz_1e21_V_per_m2": -58.2, "asymmetry": 0.46, "Vzz_axis": "at 14° to its shortest bond (to O)", "isotope": "209Bi", "quadrupole_coupling_size_MHz": 594, "highest_NQR_line_MHz": 97.3}, "Bi2": {"Vzz_1e21_V_per_m2": -41.6, "asymmetry": 0.17, "Vzz_axis": "at 14° to its shortest bond (to O)", "isotope": "209Bi", "quadrupole_coupling_size_MHz": 425, "highest_NQR_line_MHz": 70.6}, "Bi3": {"Vzz_1e21_V_per_m2": -34.8, "asymmetry": 0.17, "Vzz_axis": "at 30° to its shortest bond (to O)", "isotope": "209Bi", "quadrupole_coupling_size_MHz": 355, "highest_NQR_line_MHz": 59.0}, "As1": {"Vzz_1e21_V_per_m2": -3.88, "asymmetry": 0.55, "isotope": "75As", "quadrupole_coupling_size_MHz": 29.1, "highest_NQR_line_MHz": 15.3}, "As2": {"Vzz_1e21_V_per_m2": 2.9, "asymmetry": 0.8, "isotope": "75As", "quadrupole_coupling_size_MHz": 21.8, "highest_NQR_line_MHz": 12.0}, "O1": {"Vzz_1e21_V_per_m2": 11.3, "asymmetry": 0.67, "isotope": "17O", "quadrupole_coupling_size_MHz": 7.02, "highest_NQR_line_MHz": 1.96}, "O2": {"Vzz_1e21_V_per_m2": 11.8, "asymmetry": 0.38, "isotope": "17O", "quadrupole_coupling_size_MHz": 7.32, "highest_NQR_line_MHz": 2.14}, "O3": {"Vzz_1e21_V_per_m2": 13.4, "asymmetry": 0.21, "isotope": "17O", "quadrupole_coupling_size_MHz": 8.29, "highest_NQR_line_MHz": 2.47}, "O4": {"Vzz_1e21_V_per_m2": 11.6, "asymmetry": 0.73, "isotope": "17O", "quadrupole_coupling_size_MHz": 7.16, "highest_NQR_line_MHz": 1.98}, "O5": {"Vzz_1e21_V_per_m2": 11.7, "asymmetry": 0.47, "isotope": "17O", "quadrupole_coupling_size_MHz": 7.26, "highest_NQR_line_MHz": 2.09}, "O6": {"Vzz_1e21_V_per_m2": 12.7, "asymmetry": 0.22, "isotope": "17O", "quadrupole_coupling_size_MHz": 7.84, "highest_NQR_line_MHz": 2.33}, "O7": {"Vzz_1e21_V_per_m2": -8.09, "asymmetry": 0.4, "isotope": "17O", "quadrupole_coupling_size_MHz": 5.01, "highest_NQR_line_MHz": 1.46}, "O8": {"Vzz_1e21_V_per_m2": 11.5, "asymmetry": 0.49, "isotope": "17O", "quadrupole_coupling_size_MHz": 7.14, "highest_NQR_line_MHz": 2.05}, "O9": {"Vzz_1e21_V_per_m2": -5.64, "asymmetry": 0.12, "isotope": "17O", "quadrupole_coupling_size_MHz": 3.49, "highest_NQR_line_MHz": 1.04}, "O10": {"Vzz_1e21_V_per_m2": 12.3, "asymmetry": 0.2, "isotope": "17O", "quadrupole_coupling_size_MHz": 7.6, "highest_NQR_line_MHz": 2.26}}}, "ground_state": {"method": "r²SCAN", "program": "dft", "energy_above_hull_meV_per_atom": 12, "magnetic_order": "ferromagnetic", "kind_of_order_is_decided_in_this_method": false}, "notes_on_the_results": {"notes": ["By Löwdin's projections, Bi1's p orbital along the axis of Vzz holds 0.64 electrons, and the two across it 0.49 each on average; Bi2's p orbital along the axis of Vzz holds 0.60 electrons, and the two across it 0.49 each on average; Bi3's p orbital along the axis of Vzz holds 0.55 electrons, and the two across it 0.48 each on average. These counts move charge from anions to cations, so they compare only between sites with like neighbours, and to about 0.03 electron. In our tests an imbalance of under 0.2 electron followed the gradient poorly.", "At Na, As1, As2, O1, O2, O3, O4, O5, O6, O7, O8, O9 and O10, a coarser mesh of k-points may change the gradient by up to a quarter, or by 0.04 × 10²¹ V/m² where it is small.", "Where the asymmetry is near 1, Vzz's sign and axis say little.", "The remaining notes are on the crystal's structure and ground state.", "The magnetic order is undecided, since the lowest states are too close to rank with confidence.", "The ground state's Fermi level lies less than 0.1 eV below a gap of about 3.8 eV, with 1 hole between them for every 31 atoms. A functional without exact exchange, or a high symmetry, can spread out a carrier that the real crystal traps."]}, "run_times": {"this_property": ["r²SCAN single point with electric field gradients (31 atoms, 280 k-points, spin-polarised, 800 eV cutoff): 8.1 min on 32 vCPUs (Intel Xeon).", "r²SCAN single point with electric field gradients (31 atoms, 120 k-points, spin-polarised, 800 eV cutoff): 3.7 min on 16 vCPUs (Intel Xeon).", "r²SCAN single point (31 atoms, 210 k-points, spin-polarised): 3.6 min on 16 vCPUs (Intel Xeon).", "Together these used 6.2 vCPU-hours."]}}